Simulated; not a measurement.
{"fragment": "AlClI2", "formula": "AlClI2", "face": "Al₃Ti(110)", "about": "Part of a network of reactions for the thermal atomic layer deposition of Al3Ti on itself. The slab was cut from the crystal at rev-vdW-DF2's lattice (a = 3.833, c = 8.610 Å), and is 8.1 Å thick, with its lowest 57% of atoms held and Al outermost. In rev-vdW-DF2 it had the lowest surface energy of 23 endings of 9 low-index faces that aren't polar, each in its smallest cell, at chemical potentials midway between those of the film's equilibria with its two neighbouring solids. In rev-vdW-DF2's tests of this slab with Cl, CO and an adatom, a finer k-mesh than the energies' moved an energy of adsorption by up to 0.03 eV (1.9%), a wider cell (where the site was the same) by 0.007 eV (0.5%), and more held layers by 0.07 eV (4.5%), where the percentages are of those energies' mean size.", "method": "Plane-wave PAW DFT. rev-vdW-DF2 made the structures and vibrations, from starts that learned potentials proposed, and r²SCAN+rVV10, optB88-vdW and RPBE are single points on those structures. optB88-vdW is close kin to rev-vdW-DF2, so their agreement shows little, and RPBE has no dispersion, so it binds large fragments too weakly. A star marks what is adsorbed. Each fragment is alone in its cell on a clean face, where a film that grows is crowded and rough. Energies are electronic, with no zero-point energy unless they say so. The slab is Al66Ti18, with its lowest 48 atoms held, in a cell of 1.40 nm² by 25 Å, with a dipole correction. Its k-mesh is 2×2 shifted for structures and 3×3 shifted for energies, which are extrapolated from a Gaussian smearing of 0.2 eV. Each energy had a search for lower electronic states. rev-vdW-DF2's also tested for a magnet, and the other methods have spin only where it found one. Free molecules and solids were relaxed in rev-vdW-DF2 too, in cells and meshes of their own, and each method has one cutoff for them and the slab. Atoms count as bonded within 1.22 times the sum of their covalent radii plus 0.1 Å, and hollows of different stacking aren't told apart. Wavenumbers are with the slab held still, so by the reduced mass the stretch of a bond to one of its atoms is too low, by up to about half where that atom is much the lighter.", "search": "The learned potential PET-MAD relaxed 112 starts, which were made by docking it at random sites. It then tried 64 changes to the lowest. Another learned potential relaxed 144 more starts. DFT relaxed 5 of the proposed structures.", "known_errors": ["Against 9 binding energies of H, O and small molecules on Ru, Rh and Ir, derived from measurements, the mean absolute error was 0.33 eV (29% of the mean size) in rev-vdW-DF2, 0.49 (43%) in r²SCAN+rVV10, 0.33 (29%) in optB88-vdW and 0.29 (25%) in RPBE. In rev-vdW-DF2, all of them were too strong. RPBE's error is mostly that of NH₃ and two alkanes, which it binds too weakly or not at all. In rev-vdW-DF2, 7 differences between them of over 0.2 eV (0.61 on average) were 25% off, and 100% had the right sign. So rev-vdW-DF2 missed our pass mark (0.2 eV and 25%, with differences under 50% off and 85% right in sign). Trends between faces are barely tested. No measured case had a halogen, a precursor or a large ligand, or was on Mo or a compound.", "In all 26 whole reactions that were checked against tabulated enthalpies (of metal halides, carbonyls and RuO₄), all four methods put the way from the gaseous precursor to the film too far uphill, by a mean 1.6 to 1.9 eV a molecule (47% to 57% of the mean size). Their spread doesn't show this error, and how it's shared among the steps is unknown.", "A random 75 early fragments were searched again, about three times as hard and from another seed. In rev-vdW-DF2 that found a state over 0.1 eV lower (3% of a mean formation energy) in 6 of them, by at most 0.8 eV. The larger ones among them had had about 50 to 65 starts on PET-MAD, where later ones have 112."], "first_starts_that_became_something_else_on_PET-MAD": {"AlClI* + I*": 21, "AlCl* + 2 I*": 1}, "adsorption_energy_eV": {"reaction": "AlClI2(g) → AlClI2*", "rev-vdW-DF2": -2.33, "r²SCAN+rVV10": -2.38, "optB88-vdW": -2.28, "RPBE": -1.32, "range": "1.06 eV, 51% of their mean size (0.10 eV without RPBE)", "signs": "agree"}, "formation_energy_eV": {"reaction": "Al(solid) + HCl(g) + 2 HI(g) → AlClI2* + 1.5 H2(g)", "rev-vdW-DF2": -5.13, "r²SCAN+rVV10": -5.31, "optB88-vdW": -5.34, "RPBE": -4.06, "range": "1.28 eV, 26% of their mean size (0.21 eV without RPBE)", "signs": "agree"}, "desorption": {"about": "Whole, by detailed balance with an ideal gas, assuming that every collision sticks with no barrier, on 15 sites a nm². It may react sooner. The adsorbate's atoms vibrate harmonically on a rigid slab, with imaginary modes and those under 50 cm⁻¹ raised to that, which understates the entropy of what is loosely bound.", "°C": [200, 300, 400], "rev-vdW-DF2_zero_point_change_on_adsorbing_eV": 0.0, "free_energy_of_adsorption_at_10_Pa_eV": {"rev-vdW-DF2": [-0.96, -0.69, -0.42], "r²SCAN+rVV10": [-1.02, -0.74, -0.48], "optB88-vdW": [-0.92, -0.65, -0.38], "RPBE": [0.05, 0.32, 0.59]}, "log10_rate_constant_per_s": {"rev-vdW-DF2": [-6.6, -2.5, 0.4], "r²SCAN+rVV10": [-7.2, -2.9, 0.0], "optB88-vdW": [-6.1, -2.1, 0.8], "RPBE": [4.1, 6.4, 8.0], "range": [11.3, 9.3, 8.0], "range_without_RPBE": [1.1, 0.8, 0.8]}}, "in_rev-vdW-DF2": {"bonded": "Al to 4 Al and 1 Ti; Cl to 1 Al; I to 1 Al (×2)", "bonds_to_the_slab_Å": {"Al1–Ti(s)": [2.67], "Al1–Al(s)": [2.86, 2.88, 2.96, 3.0], "Cl2–Al(s)": [2.39], "I3–Al(s)": [2.86], "I4–Al(s)": [3.04]}, "own_bonds_Å": {"Al1–Cl2": 2.38, "Al1–I3": 2.74, "Al1–I4": 2.69}, "bader_charge_e": -1.22, "bader_charges_e": {"Al1": 1.02, "Cl2": -0.87, "I3": -0.69, "I4": -0.67}, "work_function_eV": {"clean": 4.3, "with_it": 4.66}, "d_band_centre_of_the_bonded_atoms_when_clean_eV": 1.23, "largest_move_of_a_slab_atom_Å": 0.11, "wavenumbers_cm-1": "19 27 37 57 69 89 100 141 164 250 268 296", "structure_Å": "Al1 0.00 0.00 1.41; Cl2 1.54 1.52 2.40; I3 0.79 -2.18 2.87; I4 -2.04 1.07 2.81; Ti(s) -0.02 -0.07 -1.26; Al(s) -1.41 -2.21 -0.05; Al(s) 1.39 2.12 0.09; Al(s) 1.37 -2.25 0.08; Al(s) -1.41 2.09 0.02"}, "doubts": ["Some of these results are doubtful; see the notes after them."], "notes_on_the_results": {"doubts": ["In DFT 1 of its 5 starts didn't stay whole, and the lowest of those became AlClI* + I*, so this minimum may be a high and short-lived one, whose energy is no guide to how strongly the face binds it."]}, "run_times": ["a search for a fragment's poses with the learned potential PET-MAD (88 atoms): 373 s on 16 vCPUs (AMD EPYC).", "relaxations with a learned potential, and not DFT (88 atoms): 14 s on one shared H100.", "rev-vdW-DF2 relaxation of a slab, 6 runs (84 to 88 atoms): 22 to 230 s each on 16 vCPUs (AMD EPYC, Intel Xeon).", "rev-vdW-DF2 single point on a slab, with a search for lower electronic states, 3 runs (84 to 88 atoms): 16 to 228 s each on 16 vCPUs (AMD EPYC).", "r²SCAN+rVV10 single point on a slab, with a search for lower electronic states, 2 runs (84 to 88 atoms): 87 to 96 s each on 16 vCPUs (AMD EPYC).", "optB88-vdW single point on a slab, with a search for lower electronic states, 2 runs (84 to 88 atoms): 23 to 25 s each on 16 vCPUs (AMD EPYC).", "RPBE single point on a slab, with a search for lower electronic states, 2 runs (84 to 88 atoms): 21 to 28 s each on 16 vCPUs (AMD EPYC).", "rev-vdW-DF2 force constants of an adsorbate by finite differences in the DFT code (88 atoms): 309 s on 16 vCPUs (Intel Xeon)."]}